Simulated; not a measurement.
{"film": "amorphous Ga–Zn oxide (Ga:Zn = 1:2)", "defect": "one H in an oxygen vacancy", "series": "Single H atoms in oxygen vacancies in amorphous Ga–Zn oxide (Ga:Zn = 1:2), from site to site", "method": "Plane-wave PAW DFT in our DFT code, at the one k-point (¼, ¼, ¼) and at the film's own fixed lattice. r²SCAN found the structures, with the middle of a smooth cutoff at 330 eV in the searches and then at 540 eV. HSE06, DD-PBE0 and HISS are single points at those structures, at 510 eV. DD-PBE0 has 1/ε∞ = 0.302 of exact exchange, by the film's calculated ε∞, and HISS is a double range-separated hybrid. An even number of electrons was relaxed without spin, and then tested for a lower magnetic state in r²SCAN, but in the hybrids only at saddles with a narrow gap. \"HSE06, relaxed\" is no single point, but has each structure converged again in HSE06. At each charge DFT relaxed starting structures about the site, and for a full shell that stayed there a learned potential proposed more. The lowest form at the site was taken, which needn't be the lowest in the cell. Where hops were searched, it then settled, step by step, into any lower minimum that it reaches with its electrons kept, either over less than 0.2 eV or, if that minimum is no hop away, by a way no higher than its lowest hop. Values are for the settled form unless they say otherwise. Only forms with the H on metal were searched, and a hydroxyl beside trapped electrons may lie lower. Further electrons count as the defect's if a metal within 4.2 Å of the H has a good share of them, so their trap may be a new bond beside it. Some starts at −1 moved metals or an O by 1 to 3 Å to make room for one, and how fast such a form arises is unknown. The learned potential followed up only the first round of those starts, and only where that gave a new or lower form. A formation energy has the Fermi level at the conduction edge, counts O from ½O₂ and H from ½H₂ at rest, and has Kumagai and Oba's correction for a charge's images. A level (q/q′) is the Fermi level at which those charges tie. Levels are counted from the same method's conduction edge in the perfect cell, with its atoms at rest, so a negative one is in the gap and a positive one in the band. That edge is at Γ, from a 2×2×2 mesh. Electrons that spread over more than a quarter of the atoms are the band's, and give no value. Atoms' shares and charges, lengths and harmonic wavenumbers are r²SCAN's. A free energy adds the ideal gas and three modes for each atom that comes or goes, and no other change in the film's vibrations or edges. To see whether the glass itself had relaxed, each full shell's form was undone, with any missing O put back in the best of up to 25 holes. A form one hop away wasn't, and may include such a gain. It's the end of one of the lowest few hops, and others may end lower. In, Ga and Zn count as bonded to O within 2.65, 2.35 and 2.5 Å, and to H within 2.45, 2.2 and 2.25. A bond to O is broken or made if it passes that by 0.15 Å on both sides. Coordinates are in Å from the O, the vacant site, the H or the middle of two H.", "film's_making": "The film is modelled by 7 cubic, periodic and stoichiometric cells of 156 atoms, with no surface and no hydrogen of their own. A learned potential cooled each from a melt, at 30 K/ps from 1,900 to 700 K, at no pressure. Most compositions were cooled more slowly, but those like this one then tend to crystallise. 1 more of this film's cells was dropped for beginning to crystallise. r²SCAN relaxed the cells to zero pressure, though a cube keeps a shear stress of about 1 GPa, and aged them: it put a vacancy (neutral, and +2) or a proton at each O, or a hydride beside each metal atom, relaxed, undid that and relaxed again, and kept any form that was over 0.04 eV lower with no O–O or metal–metal bond. A wider search can still find lower ones. A sputtered or ALD film isn't made so, and its structure may differ.", "known_errors": "At 34 sites r²SCAN's search was repeated with twice the effort and another seed. Of their 60 forms, 49 kept their energy within 0.05 eV. Seven came out lower, by up to 0.4 eV (about 30% of r²SCAN's gap), and four higher, by up to 0.75. Forms in five compositions were relaxed again in cells eight times as large, in r²SCAN at the lower cutoff and with no new search. Some bare vacancies then gave their electrons to the band, and fell by 0.4 to 1.5 eV (30% of r²SCAN's gap or more), so the small cell can hold forms that a film wouldn't. They were all three neutral ones whose filled level lay within 0.3 eV of the conduction edge, three of 13 from there to 0.7, and seven of nine at +1 within 0.6, but none of 13 deeper forms. With electrons kept at the defect, 39 levels moved by 0.05 eV (root mean square; 4% of that gap), and 81 formation energies by 0.06, but 20 others, in which more than five atoms move over 0.5 Å, by 0.18 (15%). At the same structures, 16 r²SCAN levels differed in VASP by 0.04 eV, and 40 formation energies by 0.07 (root mean squares; 3 and 5% of the gap). From each method's conduction edge, 29 levels lay on average 0.57 eV higher in r²SCAN than in the RPA with G₀W₀'s edge, and 0.40 higher in HSE06 (19 and 14% of G₀W₀'s gap). DD-PBE0's and HISS's differed from the RPA's by 2 and 5% of it (root mean squares), though their gaps are 17% wider. Those tests were made before starts that rearrange the film were added at −1. With about twice the starts, that form's energy then stayed within 0.05 eV at 11 of 16 sites, fell at two, by up to 0.7 eV (about half of r²SCAN's gap), and rose at three, by up to 0.5. In cells eight times as large, 20 forms with two electrons trapped beside one H were relaxed again too. Five of the nine whose filled level lay over r²SCAN's conduction edge or within 0.3 eV of it gave them to the band, but none of 11 deeper ones. With their electrons kept, their levels moved by 0.05 eV (root mean square; 3% of r²SCAN's gap). ", "lab_check": "We found no measured thermodynamic level or formation energy of this defect in an amorphous film, so those and their trends with composition are unchecked. In crystalline ZnO, r²SCAN makes H on an O site a shallow donor, as is observed. Five of hydrogen's harmonic wavenumbers in crystalline ZnO and In₂O₃ were 5.3% from measured ones in r²SCAN (root mean square, with the stretches' anharmonicity taken out), which just misses our bar of 5%. This defect's two were 8% low and 5% high. HSE06's gap of amorphous InGaZnO₄ is 21% under measured ones, and DD-PBE0's and HISS's are 8 to 9% over.", "cell": {"atoms": "Ga24 Zn48 O84", "side_Å": 12.56, "film's_density_g/cm³": 5.14}, "site": "cell 1, site 123 (GaZn3), an O that was chosen at random, apart from its cell's others", "that_O_in_the_perfect_film": {"its_metals_(and_how_many_O_each_has)": "Ga at 1.89 Å (5 O), Zn at 1.96 Å (4 O), Zn at 2.01 Å (4 O), Zn at 2.02 Å (4 O)", "Bader_charge_e": -1.3, "electron's_potential_energy_over_the_mean_at_O_eV": 0.22, "atoms_within_3.5_Å_xyz": "O 0.00 0.00 0.00; Ga 0.41 -1.44 1.16; Zn -1.31 -0.32 -1.43; Zn -0.65 1.17 1.50; Zn 1.82 0.85 0.24; O -1.22 -0.56 2.21; O 2.22 -0.71 1.30; O -0.17 -0.01 -2.90; O 0.85 -2.80 -0.10; O 0.95 2.18 1.86; O -3.03 -0.09 -0.58; O 2.18 1.96 -1.19; Zn 1.08 1.38 -2.75; Zn -2.99 -1.13 1.13; O -2.35 2.09 1.48"}, "cell's_gap_eV": {"r²SCAN": 1.54, "HSE06": 2.8, "DD-PBE0": 4.03, "HISS": 3.71, "HSE06, relaxed": 2.83}, "calculated_static_permittivity_in_the_correction": 10.6, "charges": [{"charge": "+1", "starting_structures": "28", "hydrogen_is": "H on metal", "hydrogen": [{"nearest_O_Å": 2.446, "its_metals": "Ga at 1.68 Å (4 O), Zn at 1.71 Å (3 O)", "Bader_charge_e": -0.46}], "from_the_chosen_site_Å": 0.41, "film's_change": {"furthest_move": "Zn by 1.11 Å", "move_over_0.5_Å": "4 Zn and 2 O", "bonds_broken": "4 Zn–O", "bonds_made": "3 Zn–O"}, "atoms_within_3.5_Å_xyz": "H 0.00 0.00 0.00; Ga 0.63 -1.03 1.16; Zn -1.11 -0.15 -1.29; O -0.55 -0.03 2.38; Zn -0.21 1.74 2.00; O 1.11 -2.44 -0.10; O 0.10 0.28 -2.68; O 2.41 -0.31 1.25; O -2.86 0.31 -0.62; O -1.36 -2.35 -1.62; O -1.95 -2.37 1.30; Zn 3.12 1.17 0.22; Zn 1.26 1.75 -2.57; Zn -3.17 -0.96 0.83; O -2.03 2.41 1.48; Ga 0.40 -3.06 -1.65", "H's_wavenumbers_cm⁻¹": [1689, 839, 724], "formation_energy_eV": {"r²SCAN": 3.21, "HSE06": 3.37, "DD-PBE0": 3.93, "HISS": 4.02, "HSE06, relaxed": 3.38}, "of_which_the_images'_correction_in_r²SCAN_eV": 0.12, "to_add_for_a_free_energy_eV": {"note": "Those two gases can't be in equilibrium together. In H₂, water sets a far lower potential for O, which wasn't calculated."}}, {"charge": "0", "starting_structures": "10, of which 7 gave electrons to the conduction band", "hydrogen_is": "H on metal", "hydrogen": [{"nearest_O_Å": 2.483, "its_metals": "Ga at 1.64 Å (4 O), Zn at 1.73 Å (4 O)", "Bader_charge_e": -0.44}], "trapped_electrons": {"of_the_highest_filled_level": "Zn with 3 O has 26% (and gains 0.30 e), Zn with 3 O has 26% (and gains 0.30 e)", "closest_of_those_metals": "Zn–Zn at 3.29 Å, against 3.15 in the perfect film"}, "from_the_chosen_site_Å": 1.12, "film's_change": {"furthest_move": "O by 3.00 Å", "move_over_0.5_Å": "1 O and 6 Zn", "bonds_broken": "3 Zn–O", "bonds_made": "2 Ga–O and 6 Zn–O"}, "trapped_electrons'_Kohn–Sham_level_eV": {"r²SCAN": -0.34, "HSE06": -0.87, "DD-PBE0": -1.91, "HISS": -1.37, "HSE06, relaxed": -0.92}, "formation_energy_eV": {"r²SCAN": 5.24, "HSE06": 5.24, "DD-PBE0": 5.29, "HISS": 5.67, "HSE06, relaxed": 5.24}}, {"charge": "−1", "starting_structures": "62, of which 29 gave electrons to the conduction band, 2 trapped their charge elsewhere in the film and 2 went to another place or bonding", "hydrogen_is": "H on metal", "hydrogen": [{"nearest_O_Å": 2.676, "its_metals": "Zn at 1.74 Å (3 O), Zn at 1.81 Å (2 O)", "Bader_charge_e": -0.47}], "trapped_electrons": {"of_the_highest_filled_level": "Ga with 3 O has 24% (and gains 0.85 e), Zn with 2 O has 14% (and gains 0.38 e)", "closest_of_those_metals": "Ga–Zn at 2.57 Å, against 3.30 in the perfect film"}, "from_the_chosen_site_Å": 1.8, "film's_change": {"furthest_move": "Zn by 0.67 Å", "move_over_0.5_Å": "1 Zn", "bonds_broken": "1 Ga–O"}, "atoms_within_3.5_Å_xyz": "H 0.00 0.00 0.00; Zn -0.04 -0.44 1.69; Zn -0.25 -1.70 -0.57; Zn -0.75 2.04 1.11; O -1.76 0.58 1.93; Zn 2.53 -0.64 0.75; O -2.27 -1.67 -0.18; O 1.67 0.47 2.26; O 0.63 -1.69 -2.31; Zn 1.77 -0.21 -2.37; O 2.86 0.33 -0.79; O 0.71 2.96 0.32; Zn 2.25 2.17 -0.46; O 1.23 1.65 -2.59; Zn -3.23 0.00 0.77; O -0.74 -2.00 2.54; O -2.36 2.51 0.08; Ga 1.13 -3.07 1.10", "H's_wavenumbers_cm⁻¹": [1150, 1003, 669], "trapped_electrons'_Kohn–Sham_level_eV": {"r²SCAN": -0.2, "HSE06": -0.91, "DD-PBE0": -1.97, "HISS": -1.45, "HSE06, relaxed": -0.9}, "formation_energy_eV": {"r²SCAN": 4.81, "HSE06": 4.42, "DD-PBE0": 3.99, "HISS": 4.4, "HSE06, relaxed": 4.4}, "of_which_the_images'_correction_in_r²SCAN_eV": 0.12, "to_add_for_a_free_energy_eV": {"for its H, against 0.05 bar of H₂": {"100 °C": 0.29}, "note": "Those two gases can't be in equilibrium together. In H₂, water sets a far lower potential for O, which wasn't calculated."}}], "level_(+1/−1)_from_the_conduction_edge_eV": {"r²SCAN": 0.8, "HSE06": 0.52, "DD-PBE0": 0.03, "HISS": 0.19, "HSE06, relaxed": 0.51}, "stable_charge_at_the_conduction_edge,_before_any_hop": {"r²SCAN": "+1", "HSE06": "+1", "DD-PBE0": "+1", "HISS": "+1", "HSE06, relaxed": "+1"}, "those_methods_agree_on_it": true, "formation_energy_of_this_site's_vacancy_with_no_H,_before_any_settling_elsewhere,_by_charge_eV": {"+2": {"r²SCAN": 3.52, "HSE06": 3.9, "DD-PBE0": 4.95, "HISS": 4.86, "HSE06, relaxed": 3.92}, "0": {"r²SCAN": 3.75, "HSE06": 3.58, "DD-PBE0": 3.67, "HISS": 3.96, "HSE06, relaxed": 3.57}}, "energy_of_filling_it_from_H₂,_for_each_H,_with_electrons_at_the_conduction_edge_eV": {"from charge 0 to +1": {"r²SCAN": -0.54, "HSE06": -0.2, "DD-PBE0": 0.26, "HISS": 0.05, "HSE06, relaxed": -0.19}, "from charge +2 to +1": {"r²SCAN": -0.31, "HSE06": -0.52, "DD-PBE0": -1.02, "HISS": -0.84, "HSE06, relaxed": -0.53}}, "notes": ["At charge 0, in r²SCAN, the highest filled level lies over the conduction edge or within 0.6 eV of it, so in a larger cell the band may take its electrons.", "At charge −1, in r²SCAN, the highest filled level lies over the conduction edge or within 0.3 eV of it, so in a larger cell the band may take its electrons.", "At charge −1, a start whose charge was trapped further off, and so doesn't count as this defect's, lay 0.2 eV lower in the search.", "At charge −1, a start in which the vacancy or its H went to another place or bonding lay 0.1 eV lower in the search."], "note_on_the_runs": "A run of rough relaxations has up to four, with the time of all and the steps of the longest.", "run_times": ["rough r²SCAN relaxations of a search, in our DFT code, 50 runs (156 atoms): 75 to 6,230 s each on 4 vCPUs (AMD EPYC, AMD EPYC 9755, Intel Xeon).", "relaxations with a learned potential, and not DFT, 2 runs (156 atoms): 5 to 6 s each on one shared H100.", "r²SCAN relaxation and single point, in our DFT code, 4 runs (156 atoms): 282 to 993 s each on 8 vCPUs (AMD EPYC 9755, Intel Xeon).", "single points in HSE06, DD-PBE0, HISS, with the search for lower states, in our DFT code, 3 runs (156 atoms): 41 to 84 s each on one H100.", "HSE06 relaxation and single point, in our DFT code, 3 runs (156 atoms): 20 to 41 s each on one H100.", "r²SCAN force constants by finite differences, in our DFT code, 3 runs (156 atoms): 247 to 352 s each on 8 vCPUs (AMD EPYC 9755, Intel Xeon).", "the molecule O₂ in each method, in our DFT code (2 atoms): 43 s on one H200.", "the molecule H₂ in each method, in our DFT code (2 atoms): 42 s on one H200.", "rough r²SCAN relaxations of a search, in our DFT code (156 atoms): 7 s on one H200.", "r²SCAN relaxation and single point, in our DFT code (156 atoms): 11 s on one H200.", "single points in HSE06, DD-PBE0, HISS, with the search for lower states, in our DFT code (156 atoms): 33 s on one H200.", "HSE06 relaxation and single point, in our DFT code (156 atoms): 18 s on one H200.", "single points in r²SCAN, HSE06, DD-PBE0, HISS, with the search for lower states, in our DFT code (156 atoms): 92 s on one H200.", "single points in HSE06, with the search for lower states, in our DFT code (156 atoms): 30 s on one H200."]}